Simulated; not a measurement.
{"series": "A film of a tetragonal (P4mm) perovskite-type crystal (001), 16 cation planes thick, ending in BO₂ below and AO above, at the polar bulk's lattice, between Cu(001) electrodes", "what_changes": "the film", "about": "These values are gathered from the members' own records, and the series may have further members that aren't given here. A pair of members is compared in the methods that have both. The methods disagree on it if two put it in opposite orders, each by more than any stated margin, and it's otherwise too close to tell if one is within that margin. Signs are counted likewise. A percentage is null where the mean size is within the margin. Agreement between methods doesn't show that they're right.", "quantities": [{"quantity": "the electron barrier at the top electrode, with the polarisation pointing towards it, with HSE06's band edges, in eV", "methods_and_checks": ["Each is a shorted, periodic stack at 0 K, relaxed in r²SCAN+rVV10 in VASP from one domain, with interfaces that the learned potential PET-MAD proposed. The other methods are single points on that structure. The electrodes are strained onto the film, by amounts and in cells that can differ between members. An alloy is one ordered arrangement. A stack with an electrode of pure Fe, Co or Ni has collinear spin, and any other has no spin, even if it's magnetic. A barrier is the distance from the Fermi level to the film's band edge, extrapolated to its outermost cations along the straight line of the electrostatic potential at its middle's atoms, whose slope is the field. In a polar (001) fluorite that line is fitted with a tail from each face, which falls to 31% a plane, so its field is the one that the middle would have without the faces' distortions. The values with HSE06's edges are r²SCAN+rVV10's, moved by HSE06's shift of the edge in the film's bulk, so for one bulk their changes are r²SCAN+rVV10's own. These ideal interfaces miss our marks against measured ones, which are rough, oxidised and full of defects. Our 52 barriers with HSE06's edges are a mean of 0.6 eV (28%) off, counting three that we couldn't calculate as wholly wrong, and their changes between electrodes 0.47 eV (94%), with 71% of signs right. In GaN the Fermi level always came out too near the valence band, by up to 1.2 eV. In our own tests, HSE06 in the whole stack differed from its edges alone by a mean of 0.15 eV, and by up to 0.7 (25%). An electrode twice as thick moved two stacks' barriers by up to 0.07 eV (3%), and Quantum ESPRESSO matched VASP's PBEsol barriers to a mean of 0.01 eV (under 1%). Faces of nearly the same energy can have very different barriers, and the search can miss a lower one. Between HfO₂, Hf₀.₅Zr₀.₅O₂ and ZrO₂ on one electrode, beyond the usual shift between those films, 30% of the barriers differed by over 0.25 eV (14% of their mean), and the worst by 2.5 eV, which can reverse the change on switching. So such a difference may come from the face that was found, and not from the film or electrode."], "members": [{"member": "PbTiO₃", "note": "Its cell has 15 Å², with an electrode strained by up to 9%. Polarised downwards: Its polarisation reversed. The film is reconstructed at both faces, which can move a barrier by several tenths of an eV. It has doubts on carriers that may spill into the film in r²SCAN+rVV10.", "HSE06's edges on r²SCAN+rVV10's line-up": 0.77}, {"member": "PbZr₀.₅Ti₀.₅O₃", "note": "Its cell has 32 Å², with an electrode strained by up to 0%. It has no rotation axis, so its faces can slide as they relax. It has doubts on a band edge that may pin a lower method. ", "HSE06's edges on r²SCAN+rVV10's line-up": 1.26}]}, {"quantity": "the electron barrier at the top electrode, with the polarisation pointing towards it, in eV", "methods_and_checks": ["Each is a shorted, periodic stack at 0 K, relaxed in r²SCAN+rVV10 in VASP from one domain, with interfaces that the learned potential PET-MAD proposed. The other methods are single points on that structure. The electrodes are strained onto the film, by amounts and in cells that can differ between members. An alloy is one ordered arrangement. A stack with an electrode of pure Fe, Co or Ni has collinear spin, and any other has no spin, even if it's magnetic. A barrier is the distance from the Fermi level to the film's band edge, extrapolated to its outermost cations along the straight line of the electrostatic potential at its middle's atoms, whose slope is the field. In a polar (001) fluorite that line is fitted with a tail from each face, which falls to 31% a plane, so its field is the one that the middle would have without the faces' distortions. These ideal interfaces miss our marks against measured ones, which are rough, oxidised and full of defects. Our 52 barriers with HSE06's edges are a mean of 0.6 eV (28%) off, counting three that we couldn't calculate as wholly wrong, and their changes between electrodes 0.47 eV (94%), with 71% of signs right. In GaN the Fermi level always came out too near the valence band, by up to 1.2 eV. In our own tests, HSE06 in the whole stack differed from its edges alone by a mean of 0.15 eV, and by up to 0.7 (25%). An electrode twice as thick moved two stacks' barriers by up to 0.07 eV (3%), and Quantum ESPRESSO matched VASP's PBEsol barriers to a mean of 0.01 eV (under 1%). Faces of nearly the same energy can have very different barriers, and the search can miss a lower one. Between HfO₂, Hf₀.₅Zr₀.₅O₂ and ZrO₂ on one electrode, beyond the usual shift between those films, 30% of the barriers differed by over 0.25 eV (14% of their mean), and the worst by 2.5 eV, which can reverse the change on switching. So such a difference may come from the face that was found, and not from the film or electrode."], "members": [{"member": "PbTiO₃", "note": "Its cell has 15 Å², with an electrode strained by up to 9%. Polarised downwards: Its polarisation reversed. The film is reconstructed at both faces, which can move a barrier by several tenths of an eV. It has doubts on carriers that may spill into the film in r²SCAN+rVV10.", "r²SCAN+rVV10": 0.25, "PBEsol": 0.14, "LDA": 0.07, "RPBE": 0.15}, {"member": "PbZr₀.₅Ti₀.₅O₃", "note": "Its cell has 32 Å², with an electrode strained by up to 0%. It has no rotation axis, so its faces can slide as they relax. It has doubts on a band edge that may pin a lower method. ", "r²SCAN+rVV10": 0.96, "PBEsol": 0.76, "LDA": 0.7, "RPBE": 0.78}], "agreement": {"margin": 0.05, "all methods": {"on_each_member's_sign": {"agree": 2, "disagree": 0}, "on_each_pair's_order": {"agree": 1, "disagree": 0}}, "PBEsol against r²SCAN+rVV10": {"on_each_member's_sign": {"agree": 2, "disagree": 0}, "on_each_pair's_order": {"agree": 1, "disagree": 0}, "mean_difference": -0.155, "mean_absolute_difference_as_percent_of_the_mean_size": 25.6, "mean_absolute_difference_in_changes_between_members_as_percent_of_their_mean_size": 12.7}, "LDA against r²SCAN+rVV10": {"on_each_member's_sign": {"agree": 2, "disagree": 0}, "on_each_pair's_order": {"agree": 1, "disagree": 0}, "mean_difference": -0.22, "mean_absolute_difference_as_percent_of_the_mean_size": 36.4, "mean_absolute_difference_in_changes_between_members_as_percent_of_their_mean_size": 11.3}, "RPBE against r²SCAN+rVV10": {"on_each_member's_sign": {"agree": 2, "disagree": 0}, "on_each_pair's_order": {"agree": 1, "disagree": 0}, "mean_difference": -0.14, "mean_absolute_difference_as_percent_of_the_mean_size": 23.1, "mean_absolute_difference_in_changes_between_members_as_percent_of_their_mean_size": 11.3}}}, {"quantity": "the upward polarisation in the film's middle, as a share of the bulk's at the same strain, after relaxing from the upward state", "methods_and_checks": ["Each is a shorted, periodic stack at 0 K, relaxed in r²SCAN+rVV10 in VASP from one domain, with interfaces that the learned potential PET-MAD proposed. The other methods are single points on that structure. The electrodes are strained onto the film, by amounts and in cells that can differ between members. An alloy is one ordered arrangement. A stack with an electrode of pure Fe, Co or Ni has collinear spin, and any other has no spin, even if it's magnetic. The barriers' changes on switching also miss our mark. Eight are a mean of 0.7 eV (130%) from measured ones, which is worse than guessing no change. SrRuO₃'s screening length on BaTiO₃ is 2.1 and 3.4 times two measured ones. An electrode twice as thick moved two stacks' changes by 0.05 eV (14 and 10%). Faces of nearly the same energy can have very different barriers, and the search can miss a lower one. Between HfO₂, Hf₀.₅Zr₀.₅O₂ and ZrO₂ on one electrode, beyond the usual shift between those films, 30% of the barriers differed by over 0.25 eV (14% of their mean), and the worst by 2.5 eV, which can reverse the change on switching. So such a difference may come from the face that was found, and not from the film or electrode."], "members": [{"member": "PbTiO₃", "note": "Its cell has 15 Å², with an electrode strained by up to 9%. Polarised downwards: Its polarisation reversed. The film is reconstructed at both faces, which can move a barrier by several tenths of an eV. It has doubts on carriers that may spill into the film in r²SCAN+rVV10.", "r²SCAN+rVV10": 0.9}, {"member": "PbZr₀.₅Ti₀.₅O₃", "note": "Its cell has 32 Å², with an electrode strained by up to 0%. It has no rotation axis, so its faces can slide as they relax. It has doubts on a band edge that may pin a lower method. ", "r²SCAN+rVV10": 0.97}]}, {"quantity": "the downward polarisation in the film's middle, as a share of the bulk's at the same strain, after relaxing from the downward state", "methods_and_checks": ["Each is a shorted, periodic stack at 0 K, relaxed in r²SCAN+rVV10 in VASP from one domain, with interfaces that the learned potential PET-MAD proposed. The other methods are single points on that structure. The electrodes are strained onto the film, by amounts and in cells that can differ between members. An alloy is one ordered arrangement. A stack with an electrode of pure Fe, Co or Ni has collinear spin, and any other has no spin, even if it's magnetic. The barriers' changes on switching also miss our mark. Eight are a mean of 0.7 eV (130%) from measured ones, which is worse than guessing no change. SrRuO₃'s screening length on BaTiO₃ is 2.1 and 3.4 times two measured ones. An electrode twice as thick moved two stacks' changes by 0.05 eV (14 and 10%). Faces of nearly the same energy can have very different barriers, and the search can miss a lower one. Between HfO₂, Hf₀.₅Zr₀.₅O₂ and ZrO₂ on one electrode, beyond the usual shift between those films, 30% of the barriers differed by over 0.25 eV (14% of their mean), and the worst by 2.5 eV, which can reverse the change on switching. So such a difference may come from the face that was found, and not from the film or electrode."], "members": [{"member": "PbTiO₃", "note": "Its cell has 15 Å², with an electrode strained by up to 9%. Polarised downwards: Its polarisation reversed. The film is reconstructed at both faces, which can move a barrier by several tenths of an eV. It has doubts on carriers that may spill into the film in r²SCAN+rVV10.", "r²SCAN+rVV10": -0.87}, {"member": "PbZr₀.₅Ti₀.₅O₃", "note": "Its cell has 32 Å², with an electrode strained by up to 0%. It has no rotation axis, so its faces can slide as they relax. It has doubts on a band edge that may pin a lower method. ", "r²SCAN+rVV10": 0.96}]}]}